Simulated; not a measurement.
{"formula": "FeCrV2O8", "space_group": "C2/m", "property": "band gap and magnetic moments under pressure", "method": {"name": "r²SCAN+U (U = 2.5 eV on Fe, 1 eV on Cr and 1 eV on V), from cells of slightly less and more volume with the shape and atoms relaxed, at 0 K", "program": "dft", "known_error": "In our tests of r²SCAN on nine mostly stiff crystals without moments, the gap's dE/d ln V was on average 1.0 eV from the measured one and its dE/dP 7 meV per GPa, though a soft crystal's error per GPa can be many times that, and those tests say nothing of a magnet's slopes."}, "notes": ["The remaining notes are on the crystal's structure and ground state.", "In our tests on oxides, the gap in r²SCAN with a U missed measured ones by 0.5 eV on average, and was about as often too wide as too narrow.", "r²SCAN+U can choose the wrong magnetic order, or give one to a crystal that really has none."], "structure": {"cell": {"a": 9.835, "b": 8.968, "c": 6.816, "beta": 107.23}, "sites": [["Fe", "4g", 0, 0.1866, 0], ["Cr", "4i", 0.2029, 0, 0.3583], ["V", "4h", 0, 0.2523, 0.5], ["V", "4i", 0.2719, 0, 0.8994], ["O", "4i", 0.1415, 0, 0.0428], ["O", "4i", 0.2073, 0, 0.6411], ["O", "8j", 0.0455, 0.1516, 0.3024], ["O", "8j", 0.1364, 0.3429, 0.0251], ["O", "8j", 0.1446, 0.3537, 0.6084]], "relaxed_in": "r²SCAN+U (U = 2.5 eV on Fe, 1 eV on Cr and 1 eV on V)", "starting_structure": "a calculated one from the Open Quantum Materials Database"}, "values": {"gap_slope_with_pressure_meV_per_GPa": -10.9, "gap_slope_with_log_volume_eV": 1.69, "least_direct_gap_slope_with_log_volume_eV": 1.74, "log_moment_slope_with_log_volume": 0.15, "hydrostatic_bulk_modulus_GPa": 155}, "ground_state": {"method": "r²SCAN+U", "program": "dft", "energy_above_hull_meV_per_atom": 15, "band_gap_eV": 1.86, "magnetic_order": "antiferromagnetic"}, "notes_on_the_results": {"notes": ["With 2% less and more volume (steps of 0.02 in ln V), and the shape and atoms relaxed, in the same magnetic order, the pressure changes by +3.23 and −2.96 GPa, which is a bulk modulus of 155 GPa. Each 1% of volume changes a by 0.34%, b by 0.37% and c by 0.23%, and the angles too.", "The r²SCAN+U gap changes by −35 meV when squeezed and by +32 meV when stretched, so dE/d ln V is 1.69 eV and dE/dP is −10.9 meV per GPa.", "The least direct gap changes by −36 meV when squeezed and by +33 meV when stretched, so its dE/d ln V is 1.74 eV and its dE/dP is −11.2 meV per GPa.", "The integral of the spin density's size, which is 0.66 μB per atom, changes by −0.30% when squeezed and by +0.30% when stretched, so d ln m/d ln V is 0.15."]}, "run_times": {"this_property": ["r²SCAN+U relaxation in a fixed cell, 9 runs (48 atoms, 80 k-points, spin-polarised): from 84 s (2 steps) to 3.1 min (5 steps) on 16 vCPUs (AMD EPYC), summing to 21 min.", "r²SCAN+U single point with band energies, 3 runs (48 atoms, 80 k-points, bands at 64 k-points, spin-polarised): 93 s to 1.8 min each on 16 vCPUs (AMD EPYC), summing to 5.1 min.", "Together these used 6.9 vCPU-hours."]}}